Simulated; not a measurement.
{"formula": "CaLa2Rh4Sb3", "space_group": "P-4m2", "property": "magnetic ground state among collinear orders", "method": {"name": "r²SCAN", "program": "dft", "known_error": "On metals with no moment on V to Ni or in an f shell in our tests, it told rightly whether a magnet has a net moment or is an antiferromagnet in 4 of 7, gave moments to 7 of 18 that have no magnetic order, and made weak magnets' moments several times too large. Its competing phases and elements may have used any of our builds. Put on one zero, their energies agreed within 0.13 meV per atom in nine of ten, but about one magnetic run in fifty ended in another state."}, "notes": ["The moments are spins alone, and a site's is that within a sphere whose radius is about 0.4 of its atom's shortest bond.", "A label such as Rh1 counts that element's sites, in the structure's order.", "The values with spin–orbit coupling rest on a further run, with no atom moved and the spins started along c. All the others leave it out.", "The polarisation is averaged over about 0.1 eV."], "caution": "Some of these results are doubtful; see the notes after them.", "structure": {"cell": {"a": 4.43, "c": 11.274}, "sites": [["Ca", "1a", 0, 0, 0], ["La", "2g", 0, 0.5, 0.2628], ["Rh", "1c", 0.5, 0.5, 0.5], ["Rh", "1d", 0, 0, 0.5], ["Rh", "2g", 0, 0.5, 0.8534], ["Sb", "1b", 0.5, 0.5, 0], ["Sb", "2g", 0, 0.5, 0.6269]], "relaxed_in": "r²SCAN", "starting_structure": "a calculated one from the Alexandria database"}, "values": {"magnetic_order": "ferromagnetic", "kind_of_order_is_decided_in_this_method": false, "net_moment_μB_per_formula_unit": 0.52, "magnetisation_T": 0.027, "site_moments_μB": {"Rh1": 0.27, "Rh2": 0.26}, "spin_polarisation_at_fermi_level_percent": 24, "with_spin_orbit": {"sizes_of_spin_moments_μB": {"Rh": {"from": 0.01, "to": 0.25}}, "net_spin_moment_μB_per_formula_unit": 0.47}, "without_it_on_the_same_k_points": {"sizes_of_spin_moments_μB": {"Rh": {"from": 0.01, "to": 0.26}}, "net_spin_moment_μB_per_formula_unit": 0.5}, "list_of_orders": [{"order": "spins opposed in none of the Rh1–Rh1 pairs at 4.43 Å and all at 11.27 Å", "energy_meV_per_magnetic_atom": -0.2}, {"order": "parallel spins", "energy_meV_per_magnetic_atom": 0}, {"order": "spins opposed in all of the Rh1–Rh1 pairs at 4.43 Å and all at 11.27 Å (0.2 μB on only half of the Rh)", "energy_meV_per_magnetic_atom": 1.2}, {"order": "spins opposed in all of the Rh1–Rh1 pairs at 4.43 Å and none at 11.27 Å (0.2 μB on only half of the Rh)", "energy_meV_per_magnetic_atom": 1.6}]}, "ground_state": {"method": "r²SCAN", "program": "dft", "energy_above_hull_meV_per_atom": 38}, "notes_on_the_results": {"notes": ["By their coarse meshes of k-points, the list's energies can be several meV off.", "The magnetic order is undecided, since the lowest states are too close to rank with confidence. One of them has opposed spins and no net moment, and the values are for another. DFT often gives a metal weak moments that the real one lacks, so this one's may not be real.", "No state is clearly lower than this one, of those found from 11 collinear starts. The list's distances and energies, per magnetic atom, are from rougher runs with fewer k-points, on the structure relaxed from parallel spins. With the full k-points, and relaxed only where that promised a gain, the best other state lies 0.3 meV per magnetic atom lower. That is so slight that parallel spins are shown by convention. The list leaves out the state without moments, which lies at +5.6. The atoms that count as magnetic here are half of the Rh."]}}